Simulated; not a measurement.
{"property": "hyperfine couplings of a paramagnetic defect, as ESR and ENDOR would see them", "host": "wurtzite AlN", "formula": "AlN", "defect": "Li on a site of Al next to Zn on a site of Al", "symbol": "Li_Al–Zn_Al", "charge": -1, "spin_S": "1", "method": "Every coupling is calculated by DFT, and not measured, in the plane-wave PAW program VASP 6.6.1 (a patched build), with the tensors as in Szász, Hornos, Marsman and Gali (Phys. Rev. B 88, 075202). Each is under its method's name: the screened hybrid HSE06; DD-PBE0, an unscreened hybrid with a share of 1/ε∞ = 0.236 of exact exchange (with ε∞ from r²SCAN in our DFT code); the meta-GGA r²SCAN; or the GGA PBEsol. With less exact exchange a trapped carrier tends to spread further. The cell has 160 sites, on r²SCAN's lattice from our DFT code, with the Γ point alone, a cutoff of 435 eV and the PAW files Al_GW, Li_sv_GW, N and Zn_GW. The starting structure and the spin came from an earlier search over sites, shapes and spins, in r²SCAN and HSE06 in our DFT code. HSE06 relaxed it at that spin, aiming at forces under 0.05 eV/Å. Each method was then made self-consistent at that one structure and spin, from HSE06's orbitals. To show the one k-point's error, which is probably smaller in the hybrids, PBEsol was also run on a 2×2×2 Monkhorst–Pack mesh. The contact term includes VASP's perturbative term for the core's polarisation at N, which VASP finds with a GGA's potential in every method. It leaves out the frozen core's polarisation at Al and Zn. No zero-field splitting is given, since this method can't give one for spins on heavier atoms or on separate anions. The calculation is scalar-relativistic, with no spin–orbit coupling, and so has no g shift and no orbital term. It has no vibrations either. Nuclear spins, moments and abundances are from EasySpin's table, after Stone (IAEA INDC(NDS)-0658 and 0650). For Zn the quadrupole moment is from Stone's later table (INDC(NDS)-0833).", "lab_check": "For nuclei other than transition-metal guests' own, the method passed its check against 73 measured couplings of 45 centres: HSE06's median error in a coupling's size was 7%, with 65 within 30%. DD-PBE0's was 7%, r²SCAN's 10% and PBEsol's 19%. HSE06's median error in 16 measured quadrupole couplings' sizes was 8%, and 58 of 71 centres had the point group of their source's model. Signs weren't checked, and many of the measured values were read from abstracts or from others' tables. Another 8 measured centres have no finished calculation.", "known_error": "In tests in HSE06 on a few centres, the largest coupling of the atom with the most spin changed by up to 7% in a cell twice as large (5 centres, in SiC, AlN, Si₃N₄ and HfO₂), by up to 3% with a higher cutoff and finer grids (9 centres), and by under 1% when relaxed further (10). In the first two of those tests, weaker couplings changed by up to 11% and 6%. All of those were at the Γ point. For five more centres in smaller cells of InGaZnO₄, In₂O₃ and ZnO, three of them at a mean-value point, the higher cutoff and finer grids changed none by over 4%. In narrower gaps the spin reaches further, and the errors are larger: for Se⁺ in Si, in PBEsol, 512 sites on a mesh changed the nearest Si's coupling by about 20%, and a weaker one by over a factor of two. Each PAW file was tested on a few small radicals or free ions, against all-electron X2C in PySCF in the same functional, with the coupling's operator by our own code. Each isotope below has VASP's error in a for the worst test with s-like spin, and for the worst with pure p or d spin, whose a comes from polarisation alone, where there was such a test. Those errors are percentages of the all-electron HSE06 value, and a positive one lies on the side away from zero. With p or d spin, much of r²SCAN's and PBEsol's difference from HSE06 in a is this error in the core's treatment, so b and the atoms' spins compare the functionals more fairly. The field gradients weren't tested in that way. Quadrupole couplings of B, Zn, Ga, Ge and In may be somewhat off. Searching 61 defects again, with three times the random moves, found a lower state at 7 of their 183 stable charges (4%).", "definitions": "Couplings are for H = S·A·I, with the state's whole spin S, and include the sign of the isotope's magnetic moment. The isotropic part a is the contact term. The axial part b is half of the dipolar principal value of largest size, so an axial tensor has a + 2b along its axis and a − b across it. At g = 2, 28.0 MHz splits a line by 1 mT. Vzz is the electric field gradient's principal value of largest size, and η is |Vxx − Vyy|/|Vzz|. In the methods other than HSE06, b and Vzz are from the principal values whose axes lie nearest to HSE06's. An atom's spin is the net spin, in electrons, of all the space that is nearer to it than to any other atom, so a vacancy's is shared among its neighbours. The parts by angular momentum are those within its PAW sphere, which misses much of a diffuse orbital and can take in some of a neighbour's. Places are in Å from the defect's middle. They and the axes are in the Cartesian frame of the primitive cell below. A small v is a vacancy.", "notes": ["The quadrupole coupling of Al may be somewhat too small, through its PAW file.", "The quadrupole coupling of Li may be somewhat too large. "], "structure_in_HSE06": {"in_words": "One Li lies on a 4-fold site of Al, with 4 N at 1.92 to 2.23 Å. One Zn lies on a 4-fold site of Al, with 4 N at 1.98 to 2.04 Å. Those two atoms are 3.20 Å apart.", "atoms_as_element_x_y_z_spin": ["Li 0.84 0.49 -1.28 0.07", "Zn -0.84 -0.49 1.28 0.02", "N 0.74 2.34 -1.80 0.05", "N 2.39 -0.53 -1.80 0.05", "N 0.84 0.49 0.88 0.74", "N -2.46 0.51 0.67 0.00", "N -0.80 -2.39 0.67 0.00", "N -0.79 -0.46 3.31 0.08", "N -1.02 -0.59 -1.87 0.77"]}, "spin_on_all_atoms_by_element": {"HSE06": {"Al": 0.0, "Li": 0.07, "N": 1.91, "Zn": 0.02}, "DD-PBE0": {"Al": 0.01, "Li": 0.07, "N": 1.91, "Zn": 0.02}, "r²SCAN": {"Al": 0.0, "Li": 0.06, "N": 1.91, "Zn": 0.03}, "PBEsol": {"Al": 0.04, "Li": 0.06, "N": 1.86, "Zn": 0.04}, "PBEsol on the mesh": {"Al": 0.04, "Li": 0.06, "N": 1.86, "Zn": 0.04}}, "isotopes": {"⁶⁷Zn": {"I": "5/2", "γ/2π_MHz/T": 2.669, "Q_barn": 0.122, "natural_abundance_percent": 4.1, "tests_on_radicals": {"with s-like spin": {"all_electron_a_in_HSE06_MHz": 577, "VASP's_error_percent": {"HSE06": -2, "r²SCAN": -1, "PBEsol": 0}}, "VASP's_error_in_b_in_HSE06_percent": 3}}, "⁷Li": {"I": "3/2", "γ/2π_MHz/T": 16.548, "Q_barn": -0.04, "natural_abundance_percent": 92.41, "tests_on_radicals": {"with s-like spin": {"all_electron_a_in_HSE06_MHz": 385, "VASP's_error_percent": {"HSE06": -5, "r²SCAN": -7, "PBEsol": -4}}}}, "¹⁴N": {"I": "1", "γ/2π_MHz/T": 3.078, "Q_barn": 0.02044, "natural_abundance_percent": 99.632, "tests_on_radicals": {"with s-like spin": {"all_electron_a_in_HSE06_MHz": 127, "VASP's_error_percent": {"HSE06": 2, "r²SCAN": 13, "PBEsol": 5}}, "with pure p spin": {"all_electron_a_in_HSE06_MHz": 26.2, "VASP's_error_percent": {"HSE06": 6, "r²SCAN": 67, "PBEsol": 22}}, "VASP's_error_in_b_in_HSE06_percent": 3}}, "²⁷Al": {"I": "5/2", "γ/2π_MHz/T": 11.103, "Q_barn": 0.1466, "natural_abundance_percent": 100.0, "tests_on_radicals": {"with s-like spin": {"all_electron_a_in_HSE06_MHz": 640, "VASP's_error_percent": {"HSE06": -1, "r²SCAN": -5, "PBEsol": 0}}, "with pure p spin": {"all_electron_a_in_HSE06_MHz": -118, "VASP's_error_percent": {"HSE06": 4, "r²SCAN": 11, "PBEsol": -4}}, "VASP's_error_in_b_in_HSE06_percent": 0}}}, "about_the_shells": "No symmetry was imposed on the runs. The approximate point group has those of the crystal's operations that keep the nearby atoms within 0.07 Å (0.2 Å in a flexible network, if its bonds match), and the main spins and their couplings within 15%, in HSE06 or on a mesh if one was run. Spins and tensors are averaged over it, since the supercell and its k-point often have less symmetry than the defect. Where they split like nuclei by more than that, the group found is too low. A shell is the nuclei of one element that lie about as far from the defect's middle and whose principal values match within about 5% of the largest, by symmetry or by chance. Its values are their mean, and its place, neighbours and axis are those of one of them. Only the defect's own atoms, those with the most spin and the most strongly coupled are given, and none that lies nearly as close to the defect's image in the next cell. The values are for one frozen structure, whose spin can be gathered on fewer atoms than ESR finds. A real centre that hops or tunnels between like distortions shows their average, and one on another of the host's sites may differ.", "approximate_point_group": "Cs", "shells": [{"nucleus": "⁶⁷Zn", "count": 1, "role": "the defect's own", "place_Å": "-0.84 -0.49 1.28", "from_the_nearest_atom_with_the_most_spin_Å": 3.16, "neighbours": "4 N at 1.98 to 2.04 Å", "spin_on_each_atom": {"HSE06": 0.017, "DD-PBE0": 0.018, "r²SCAN": 0.028, "PBEsol": 0.044, "PBEsol on the mesh": 0.043}, "spin_in_its_sphere_in_HSE06": {"s": -0.006, "p": -0.002, "d": 0.028}, "isotropic_a_MHz": {"HSE06": -11.7, "DD-PBE0": -11.6, "r²SCAN": -12.6, "PBEsol": -9.07, "PBEsol on the mesh": -8.86}, "axial_b_MHz": {"HSE06": -1.74, "DD-PBE0": -1.78, "r²SCAN": -2.34, "PBEsol": -2.78, "PBEsol on the mesh": -2.8}, "principal_values_in_HSE06_MHz": [-15.2, -10.8, -9.06], "axis_of_b_in_HSE06": "-0.50 0.87 0.00", "quadrupole_coupling_eQVzz/h_MHz": {"HSE06": 10.6, "DD-PBE0": 10.8, "r²SCAN": 12.6, "PBEsol": 14.4, "PBEsol on the mesh": 14.6}, "η_in_HSE06": 0.63}, {"nucleus": "⁷Li", "count": 1, "role": "the defect's own", "place_Å": "0.84 0.49 -1.28", "from_the_nearest_atom_with_the_most_spin_Å": 2.23, "neighbours": "4 N at 1.92 to 2.23 Å", "spin_on_each_atom": {"HSE06": 0.071, "DD-PBE0": 0.071, "r²SCAN": 0.061, "PBEsol": 0.056, "PBEsol on the mesh": 0.058}, "spin_in_its_sphere_in_HSE06": {"p": 0.008}, "isotropic_a_MHz": {"HSE06": -2.17, "DD-PBE0": -2.27, "PBEsol": -5.84, "PBEsol on the mesh": -5.6}, "axial_b_MHz": {"HSE06": -1.76, "DD-PBE0": -1.74, "r²SCAN": -1.6, "PBEsol": -1.19, "PBEsol on the mesh": -1.22}, "principal_values_in_HSE06_MHz": [-5.68, -1.72, 0.89], "axis_of_b_in_HSE06": "-0.50 0.87 0.00", "quadrupole_coupling_eQVzz/h_MHz": {"HSE06": 0.37, "DD-PBE0": 0.37, "r²SCAN": 0.36, "PBEsol": 0.29, "PBEsol on the mesh": 0.29}, "η_in_HSE06": 0.45}, {"nucleus": "¹⁴N", "count": 1, "role": "the one with the most spin in HSE06", "place_Å": "-1.02 -0.59 -1.87", "neighbours": "3 Al at 1.90 to 1.91 Å and 1 Li at 2.23 Å", "spin_on_each_atom": {"HSE06": 0.765, "DD-PBE0": 0.762, "r²SCAN": 0.709, "PBEsol": 0.565, "PBEsol on the mesh": 0.578}, "spin_in_its_sphere_in_HSE06": {"s": 0.017, "p": 0.499}, "isotropic_a_MHz": {"HSE06": 10.2, "DD-PBE0": 9.96, "r²SCAN": 20.5, "PBEsol": 6.42, "PBEsol on the mesh": 6.63}, "core's_part_of_a_in_HSE06_MHz": -17.5, "axial_b_MHz": {"HSE06": 17.8, "DD-PBE0": 17.7, "r²SCAN": 16.8, "PBEsol": 13.0, "PBEsol on the mesh": 13.3}, "principal_values_in_HSE06_MHz": [45.8, -7.63, -7.53], "axis_of_b_in_HSE06": "0.82 0.47 0.33", "quadrupole_coupling_eQVzz/h_MHz": {"HSE06": 5.67, "DD-PBE0": 5.65, "r²SCAN": 5.21, "PBEsol": 3.97, "PBEsol on the mesh": 4.1}, "η_in_HSE06": 0.01}, {"nucleus": "¹⁴N", "count": 1, "place_Å": "0.84 0.49 0.88", "from_the_nearest_atom_with_the_most_spin_Å": 3.49, "neighbours": "2 Al at 1.86 Å, 1 Zn at 1.98 Å and 1 Li at 2.15 Å", "spin_on_each_atom": {"HSE06": 0.736, "DD-PBE0": 0.733, "r²SCAN": 0.688, "PBEsol": 0.6, "PBEsol on the mesh": 0.604}, "spin_in_its_sphere_in_HSE06": {"s": 0.017, "p": 0.49}, "isotropic_a_MHz": {"HSE06": 10.2, "DD-PBE0": 9.97, "r²SCAN": 20.7, "PBEsol": 7.38, "PBEsol on the mesh": 7.46}, "core's_part_of_a_in_HSE06_MHz": -17.3, "axial_b_MHz": {"HSE06": 16.9, "DD-PBE0": 16.9, "r²SCAN": 15.8, "PBEsol": 12.0, "PBEsol on the mesh": 12.1}, "principal_values_in_HSE06_MHz": [44.1, -7.41, -5.97], "axis_of_b_in_HSE06": "-0.16 -0.09 0.98", "quadrupole_coupling_eQVzz/h_MHz": {"HSE06": 5.47, "DD-PBE0": 5.45, "r²SCAN": 4.94, "PBEsol": 3.66, "PBEsol on the mesh": 3.7}, "η_in_HSE06": 0.09}, {"nucleus": "²⁷Al", "count": 4, "place_Å": "2.37 -0.49 1.29", "from_the_nearest_atom_with_the_most_spin_Å": 4.63, "neighbours": "4 N at 1.86 to 1.91 Å", "spin_on_each_atom": {"HSE06": -0.001, "DD-PBE0": -0.001, "r²SCAN": -0.003, "PBEsol": 0.002, "PBEsol on the mesh": 0.002}, "spin_in_its_sphere_in_HSE06": {"s": -0.003, "p": -0.005, "d": 0.004}, "isotropic_a_MHz": {"HSE06": -14.0, "DD-PBE0": -14.0, "r²SCAN": -13.8, "PBEsol": -10.7, "PBEsol on the mesh": -10.6}, "axial_b_MHz": {"HSE06": 0.54, "DD-PBE0": 0.54, "r²SCAN": 0.41, "PBEsol": 0.48, "PBEsol on the mesh": 0.49}, "principal_values_in_HSE06_MHz": [-14.7, -14.5, -13.0], "axis_of_b_in_HSE06": "0.87 -0.50 0.05", "quadrupole_coupling_eQVzz/h_MHz": {"HSE06": 4.77, "DD-PBE0": 4.77, "r²SCAN": 4.52, "PBEsol": 4.41, "PBEsol on the mesh": 4.41}, "η_in_HSE06": 0.43}, {"nucleus": "²⁷Al", "count": 1, "place_Å": "-0.80 -0.46 -3.76", "from_the_nearest_atom_with_the_most_spin_Å": 1.91, "neighbours": "4 N at 1.87 to 1.91 Å", "spin_on_each_atom": {"HSE06": 0.001, "DD-PBE0": 0.001, "r²SCAN": -0.001, "PBEsol": 0.002, "PBEsol on the mesh": 0.003}, "spin_in_its_sphere_in_HSE06": {"s": -0.003, "p": -0.005, "d": 0.004}, "isotropic_a_MHz": {"HSE06": -12.2, "DD-PBE0": -12.2, "r²SCAN": -12.1, "PBEsol": -9.1, "PBEsol on the mesh": -9.24}, "axial_b_MHz": {"HSE06": 0.66, "DD-PBE0": 0.66, "r²SCAN": 0.54, "PBEsol": 0.46, "PBEsol on the mesh": 0.49}, "principal_values_in_HSE06_MHz": [-13.0, -12.8, -10.9], "axis_of_b_in_HSE06": "-0.32 -0.18 0.93", "quadrupole_coupling_eQVzz/h_MHz": {"HSE06": 5.52, "DD-PBE0": 5.51, "r²SCAN": 4.98, "PBEsol": 4.3, "PBEsol on the mesh": 4.36}, "η_in_HSE06": 0.46}, {"nucleus": "¹⁴N", "count": 1, "place_Å": "-0.79 -0.46 3.31", "from_the_nearest_atom_with_the_most_spin_Å": 5.19, "neighbours": "3 Al at 1.85 to 1.86 Å and 1 Zn at 2.04 Å", "spin_on_each_atom": {"HSE06": 0.082, "DD-PBE0": 0.084, "r²SCAN": 0.102, "PBEsol": 0.125, "PBEsol on the mesh": 0.127}, "spin_in_its_sphere_in_HSE06": {"s": 0.004, "p": 0.06}, "isotropic_a_MHz": {"HSE06": 3.69, "DD-PBE0": 3.64, "r²SCAN": 5.06, "PBEsol": 3.47, "PBEsol on the mesh": 3.44}, "core's_part_of_a_in_HSE06_MHz": -2.14, "axial_b_MHz": {"HSE06": 2.22, "DD-PBE0": 2.25, "r²SCAN": 2.71, "PBEsol": 3.1, "PBEsol on the mesh": 3.15}, "principal_values_in_HSE06_MHz": [8.13, 1.48, 1.44], "axis_of_b_in_HSE06": "-0.25 -0.14 0.96", "quadrupole_coupling_eQVzz/h_MHz": {"HSE06": 1.0, "DD-PBE0": 1.01, "r²SCAN": 1.2, "PBEsol": 1.45, "PBEsol on the mesh": 1.44}, "η_in_HSE06": 0.01}, {"nucleus": "¹⁴N", "count": 2, "place_Å": "2.39 -0.53 -1.80", "from_the_nearest_atom_with_the_most_spin_Å": 3.41, "neighbours": "3 Al at 1.83 to 1.85 Å and 1 Li at 1.93 Å", "spin_on_each_atom": {"HSE06": 0.052, "DD-PBE0": 0.053, "r²SCAN": 0.07, "PBEsol": 0.094, "PBEsol on the mesh": 0.09}, "spin_in_its_sphere_in_HSE06": {"s": 0.002, "p": 0.038}, "isotropic_a_MHz": {"HSE06": 2.1, "DD-PBE0": 2.06, "r²SCAN": 3.04, "PBEsol": 1.81, "PBEsol on the mesh": 1.91}, "core's_part_of_a_in_HSE06_MHz": -1.36, "axial_b_MHz": {"HSE06": 1.1, "DD-PBE0": 1.12, "r²SCAN": 1.45, "PBEsol": 1.83, "PBEsol on the mesh": 1.78}, "principal_values_in_HSE06_MHz": [4.3, 1.39, 0.61], "axis_of_b_in_HSE06": "0.83 -0.17 -0.52", "quadrupole_coupling_eQVzz/h_MHz": {"HSE06": -0.53, "DD-PBE0": -0.53, "r²SCAN": -0.5, "PBEsol": -0.46, "PBEsol on the mesh": -0.44}, "η_in_HSE06": 0.32}], "agreement_between_methods": {"about": "Each is against HSE06. The overlap is 1 − Σ|s − s′|/Σ(|s| + |s′|) over all atoms, and is 1 where their spins are the same. The counts and the mean are over the shells above that have a principal value of 5 MHz or more in HSE06, and the mean is of the changes' sizes, in the principal value whose axis lies nearest to that of HSE06's largest. DD-PBE0 has nearly HSE06's share of exact exchange in this host, so their agreement is little test.", "DD-PBE0": {"overlap_of_the_atoms'_spins": 1.0, "shells_with_the_same_sign_of_a": "7 of 7", "same_strongest_shell": true, "mean_change_in_the_largest_principal_value_percent": 1}, "r²SCAN": {"overlap_of_the_atoms'_spins": 0.94, "shells_with_the_same_sign_of_a": "6 of 6", "same_strongest_shell": true, "mean_change_in_the_largest_principal_value_percent": 14}, "PBEsol": {"overlap_of_the_atoms'_spins": 0.83, "shells_with_the_same_sign_of_a": "7 of 7", "same_strongest_shell": true, "mean_change_in_the_largest_principal_value_percent": 25}}, "host_crystal": {"space_group": "P6_3mc", "primitive_cell_Å": ["3.1071 0.0000 0.0000", "-1.5536 2.6908 0.0000", "0.0000 0.0000 4.9789"], "supercell_matrix": [[-4, 0, 0], [1, -2, 2], [2, 5, 0]], "nearest_image_Å": 12.4}, "run_times": ["a rough start in PBEsol or PBEsol+U, an HSE06 relaxation, and the couplings in HSE06 and then in the three other methods, and in PBEsol on a mesh, in VASP (160 atoms): 4,273 s on 16 vCPUs (AMD EPYC)."]}